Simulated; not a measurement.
{"formula": "AuCr2S4", "space_group": "Fd-3m", "property": "optical response and colour of a metal", "method": {"name": "r²SCAN", "program": "dft", "known_error": "In our tests on 21 metals, its reflectance near 633 nm missed the measured one by 4 percentage points in the median, but by 19 to 28 in copper, TiN and AuAl₂, and in an earlier test by 38 in VN."}, "notes": ["The spectrum is that of independent particles, without local fields or spin–orbit coupling. The free electrons' damping isn't calculated, but taken as 0.1 eV. The transitions between bands are smeared by 0.1 eV, and their lifetimes, which would smooth peaks and dips, are left out.", "A reflectance is a flat surface's at normal incidence, and the colour is that of its mirror reflection in daylight. They and ε are means over polarisations. The film is free-standing and has that mean ε, and the sunlight is AM1.5G. The sphere is far smaller than the wavelength, and a value for a range is a mean over photon energy.", "These are the figures of the magnetic order that is given, and can change much with that order. The plasma energy and colour can be far off if the moments are false.", "The lowest plasmon is taken as the first energy at which ε₁ rises through zero with an ε₂ under 2, or under 5 if that zero is sharp. The strongest peak of energy loss can lie far higher. Over 8 eV ε₁ often grazes zero, so the plasmon can be many eV wide, and another zero could have counted. Its energy hasn't been tested against measurement.", "The remaining notes are on the crystal's structure and ground state.", "Without a U, r²SCAN can turn an insulating sulfide or selenide with moments into a metal, as r²SCAN did GaV₄S₈ in our tests, though most such metals had no gap in HSE06 either.", "r²SCAN can give a metal moments that are too large, or that the real one lacks, and can choose the wrong order."], "values": {"unscreened_plasma_energy_of_free_electrons_eV": 2.25, "lowest_plasmon_eV": 19.7, "interband_onset_eV": null, "reflectance_percent": {"450 nm": 35, "550 nm": 34, "633 nm": 33, "650 nm": 33}, "permittivity_at_633_nm": {"ε1": 10, "ε2": 7.1}, "interband_ε2": {"0.5 eV": 27, "0.75 eV": 7.3, "1 eV": 3.7, "1.25 eV": 3.3, "1.5 eV": 3.6, "2 eV": 7.2, "3 eV": 8.4, "5 eV": 4.8}, "colour_CIELAB": {"L*": 65, "a*": -2, "b*": -2, "C*": 2}, "sunlight_absorbed_by_an_opaque_piece_percent": 66, "daylight_through_a_10_nm_film_percent": 44, "absorption_of_a_small_sphere_in_water_um2_per_um3": {"400 to 700 nm": 11, "700 to 1350 nm": 7.1}, "mean_interband_ε2_from_800_to_2500_nm": 6.8}, "structure": {"origin_choice": 2, "cell": {"a": 10.095}, "sites": [["Au", "8a", 0.125, 0.125, 0.125], ["Cr", "16d", 0.5, 0.5, 0.5], ["S", "32e", 0.2633, 0.2633, 0.2633]], "relaxed_in": "r²SCAN", "starting_structure": "a guess, made by putting other elements into another crystal's structure, and relaxing or resizing it with learned potentials"}, "ground_state": {"method": "r²SCAN", "program": "dft", "energy_above_hull_meV_per_atom": 58, "magnetic_order": "ferromagnetic"}, "notes_on_the_results": {"notes": ["The mean ε₁ first rises through zero at 1.00 eV, but with an ε₂ of 4.2 that is too damped to count as a plasmon. With such a loss a zero counts only if its width is under a fifth of its energy, and this one's width is 0.34 eV. The lowest zero that is sharp, or has little loss, is the plasmon at 19.70 eV.", "Up to 8 eV, the mean ε₂ of the transitions between bands has local peaks of 12 at 3.6 eV and 6.9 at 5.5 eV. It is already over 1 at 0.3 eV, the lowest energy that is looked at, so no onset is given. A clear window, in which it stays under 1 just above the plasmon, is looked for only where the plasmon lies under 5 eV.", "Between 0.5 and 5 eV, a small sphere of it in water absorbs with its most prominent peak at 4.76 eV, where its cross-section for each volume is 65 μm² per μm³ and ε is −0.05 + 5.8i. The sphere's plasmon needs ε₁ near −3.5 and a small ε₂."]}, "run_times": {"this_property": ["r²SCAN single point with independent-particle optics (14 atoms, 7×7×7 k-mesh, 173 bands, k·p interpolation between the k-points, spin-polarised): 89 s on 4 vCPUs (AMD EPYC)."]}}